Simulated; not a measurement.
{"formula": "CuGeSe3", "space_group": "C2/m", "property": "relaxed structure and formation energy", "method": {"name": "r²SCAN+rVV10", "program": "dft", "known_error": "On layered crystals in our tests, it missed measured formation enthalpies by 0.08 eV per atom and volumes by 1.9% on average. Its competing phases and elements may have used any of our builds. Put on one zero, their energies agreed within 0.13 meV per atom in nine of ten, but about one magnetic run in fifty ended in another state."}, "notes": ["The hull is built from a list of measured and predicted phases of these elements, in the same method. Most of those were relaxed by a learned potential and then loosely by DFT, which in a few left the potential's cell as it was.", "In our tests the cohesive energies of 22 transition metals missed by 0.4 eV per atom on average, and a compound carries its elements' errors in proportion.", "The states at the Fermi level are averaged over about 0.1 eV.", "A label such as Se1 counts that element's sites, in the structure's order.", "The formation energy is relative to fcc Cu, diamond Ge and trigonal Se.", "Our list of phases has no other structure of this formula, so none was compared."], "structure": {"cell": {"a": 12.863, "b": 3.616, "c": 9.907, "beta": 95.34}, "sites": [["Cu", "4i", 0.1424, 0, 0.3988], ["Ge", "4i", 0.43, 0, 0.2212], ["Se", "4i", 0.1356, 0, 0.9173], ["Se", "4i", 0.3533, 0, 0.4342], ["Se", "4i", 0.3848, 0, 0.7621]], "relaxed_in": "r²SCAN+rVV10", "before_relaxation": {"source": "a calculated one from the Alexandria database", "space_group": "C2/m", "cell": {"a": 13.15, "b": 3.659, "c": 10.493, "beta": 95.74}, "sites": [["Cu", "4i", 0.1436, 0, 0.4012], ["Ge", "4i", 0.4264, 0, 0.2333], ["Se", "4i", 0.1363, 0, 0.9017], ["Se", "4i", 0.3508, 0, 0.4387], ["Se", "4i", 0.3888, 0, 0.7506]]}}, "values": {"formation_energy_eV_per_atom": -0.218, "energy_above_hull_meV_per_atom": 62, "cohesive_energy_eV_per_atom": 3.48, "band_gap_eV": 0.0, "states_at_fermi_level_per_eV_per_atom": 0.42, "unenhanced_sommerfeld_coefficient_mJ_per_K2_per_mol_of_atoms": 0.98, "density_g_per_cm3": 5.4, "volume_Å3_per_atom": 22.94, "magnetic_order": "none", "dimensions_of_bonding": 2, "is_polar": false, "nearest_neighbours_Å": {"Ge–Se": 2.37, "Cu–Se": 2.41}, "neighbours": {"Cu": "5 Se (2 at 2.41, 2 at 2.45 and 1 at 2.70 Å) [CuSe₅ square pyramid]", "Ge": "4 Se (1 at 2.37, 2 at 2.38 and 1 at 2.41 Å) [GeSe₄ tetrahedron, angles 99 to 115°]", "Se1": "2 Ge at 2.38 Å (99° apart)", "Se2": "1 Ge at 2.41 Å and 3 Cu (2 at 2.45 and 1 at 2.70 Å)", "Se3": "1 Ge at 2.37 Å and 2 Cu at 2.41 Å"}, "shortest_distances_of_other_pairs_Å": {"Cu–Ge": 3.6, "Cu–Cu": 3.62, "Ge–Ge": 3.62}, "lowest_mixture_of_other_formulas": [{"formula": "Cu3GeSe4", "space_group": "I-42m", "share_of_atoms": 0.533, "formation_energy_eV_per_atom": -0.299, "structure_is_from": "OQMD"}, {"formula": "GeSe2", "space_group": "I-42d", "share_of_atoms": 0.4, "formation_energy_eV_per_atom": -0.301, "structure_is_from": "the Materials Project"}, {"formula": "Se", "share_of_atoms": 0.067}], "energy_above_that_mixture_meV_per_atom": 62}, "notes_on_the_results": {"notes": ["DFT reaches this structure both by itself and after a learned potential has taken the relaxation's first steps. No distortion of lower symmetry was looked for, except any that an order of spins or orbitals brings, so the crystal may be unstable against one.", "Through its 5 Se, Cu shares edges with 4 Cu, and corners with 5 Ge. Through its 4 Se, Ge shares corners with 5 Cu and 2 Ge (Ge–Se–Ge 99°).", "The strongest bonds, judged by their lengths, form layers, and the shortest contact between those is Se–Se at 3.69 Å.", "No lower state came from starting with parallel or opposed spins."]}, "run_times": {"relaxation_and_ground_state": ["The learned potential PET-MAD, first guess at the structure, which DFT may not use (10 atoms): 19 s on 4 vCPUs (AMD EPYC).", "r²SCAN+rVV10 single point, 3 runs (10 atoms): from 16 s (160 k-points, light settings) to 21 s (40 k-points, spin-polarised) on 4 vCPUs (AMD EPYC), summing to 54 s.", "r²SCAN+rVV10 single point, 9 runs (light settings): from 7 s (10 atoms, 180 k-points) to 33 s (20 atoms, 90 k-points, spin-polarised) on 16 vCPUs (AMD EPYC), summing to 2.4 min.", "r²SCAN+rVV10 relaxation, 6 runs (10 atoms): from 12 s (80 k-points, 6 steps) to 57 s (160 k-points, spin-polarised, 12 steps) on 16 vCPUs (AMD EPYC), summing to 2.9 min.", "r²SCAN+rVV10 single point with band energies (10 atoms, 225 k-points, bands at 277 k-points): 20 s on 16 vCPUs (AMD EPYC).", "Together these used 94 vCPU-minutes."]}}